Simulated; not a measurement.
{"formula": "C12H38B4N2O6", "space_group": "P-1", "property": "band gap under pressure", "method": {"name": "r²SCAN+rVV10, from cells of slightly less and more volume with the shape and atoms relaxed, at 0 K", "program": "dft", "known_error": "In our tests of r²SCAN on nine mostly stiff crystals without moments, the gap's dE/d ln V was on average 1.0 eV from the measured one and its dE/dP 7 meV per GPa, though a soft crystal's error per GPa can be many times that."}, "notes": ["Its molecules, chains or layers are only weakly bound to one another, so the modulus, and any slope per GPa, is rough.", "The remaining notes are on the crystal's structure and ground state.", "In a crystal of molecules, the gap in r²SCAN+rVV10 was typically 35 to 45% narrower than by G₀W₀ in our tests."], "caution": "Some of these results are doubtful; see the notes after them.", "values": {"gap_slope_with_pressure_meV_per_GPa": 58.7, "gap_slope_with_log_volume_eV": -0.65, "least_direct_gap_slope_with_log_volume_eV": -0.88, "hydrostatic_bulk_modulus_GPa": 11.1}, "structure": {"cell": {"a": 8.356, "b": 8.286, "c": 8.762, "alpha": 116.97, "beta": 97.39, "gamma": 108.24}, "sites": [["C", "2i", 0.0496, 0.2802, 0.0523], ["C", "2i", 0.1348, 0.7314, 0.991], ["C", "2i", 0.2634, 0.2858, 0.2593], ["C", "2i", 0.29, 0.2494, 0.4115], ["C", "2i", 0.3065, 0.3824, 0.718], ["C", "2i", 0.3108, 0.562, 0.8791], ["H", "2i", 0.0625, 0.1625, 0.9346], ["H", "2i", 0.0692, 0.7178, 0.6422], ["H", "2i", 0.1163, 0.8641, 0.4429], ["H", "2i", 0.1461, 0.4257, 0.0854], ["H", "2i", 0.1714, 0.7458, 0.123], ["H", "2i", 0.1848, 0.1073, 0.3759], ["H", "2i", 0.1961, 0.2463, 0.6869], ["H", "2i", 0.2115, 0.6131, 0.5896], ["H", "2i", 0.2305, 0.8631, 0.9988], ["H", "2i", 0.2945, 0.1831, 0.1469], ["H", "2i", 0.2917, 0.7328, 0.3812], ["H", "2i", 0.2999, 0.0643, 0.8391], ["H", "2i", 0.3536, 0.439, 0.3044], ["H", "2i", 0.3563, 0.5614, 1.0025], ["H", "2i", 0.3626, 0.988, 0.612], ["H", "2i", 0.4061, 0.6994, 0.8952], ["H", "2i", 0.4184, 0.241, 0.4376], ["H", "2i", 0.4308, 0.3664, 0.7465], ["H", "2i", 0.4794, 0.9387, 0.7888], ["B", "2i", 0.2226, 0.8117, 0.4868], ["B", "2i", 0.3402, 0.9397, 0.7368], ["O", "2i", 0.0845, 0.2559, 0.2021], ["O", "2i", 0.1381, 0.5559, 0.8535], ["O", "2i", 0.2868, 0.4089, 0.5685], ["N", "2i", 0.1843, 0.7318, 0.6115]], "relaxed_in": "r²SCAN+rVV10", "starting_structure": "a measured one from the Crystallography Open Database"}, "ground_state": {"method": "r²SCAN+rVV10", "program": "dft", "energy_above_hull_meV_per_atom": 326, "band_gap_eV": 5.97, "magnetic_order": "none"}, "notes_on_the_results": {"notes": ["With 2% less and more volume (steps of 0.02 in ln V), and the shape and atoms relaxed, the pressure changes by +0.24 and −0.20 GPa, which is a bulk modulus of 11.1 GPa. Each 1% of volume changes a by 0.33%, b by 0.35% and c by 0.23%, and the angles too.", "The r²SCAN+rVV10 gap changes by +13 meV when squeezed and by −13 meV when stretched, so dE/d ln V is −0.65 eV and dE/dP is 58.7 meV per GPa.", "The least direct gap changes by +17 meV when squeezed and by −18 meV when stretched, so its dE/d ln V is −0.88 eV and its dE/dP is 79.6 meV per GPa.", "A slope of under 1 eV in the volume is within the method's error, so even its sign is unsure.", "The remaining notes are on the crystal's structure and ground state.", "Its volume ends 7% smaller than in the measured structure from which it began. The calculation leaves out thermal and zero-point expansion."]}, "run_times": {"this_property": ["r²SCAN+rVV10 relaxation in a fixed cell, 11 runs (62 atoms, 96 k-points): from 42 s (4 steps) to 2.0 min (7 steps) on 16 vCPUs (Intel Xeon), summing to 14 min.", "r²SCAN+rVV10 single point with band energies, 3 runs (62 atoms, 3×3×3 k-mesh, bands at 55 k-points): 14 to 24 s each on 16 vCPUs (Intel Xeon), summing to 54 s.", "Together these used 4.0 vCPU-hours."]}}